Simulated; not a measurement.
{"material": "amorphous Hf₉₀Lu₁₀ oxynitride with 50% N", "nominal_atomic_percent": {"Hf": 35.16, "Lu": 3.91, "N": 30.47, "O": 30.47}, "how_its_cells_were_made": "The learned potential PET-MAD-S 1.6 cooled 6 melts of about 98 atoms (starting temperature 4300 to 4500 K) at 95 to 300 K/ps, with its pressure corrected to DFT's, to 45% of their starting temperature, and then to 300 K in a few ps. VASP, in r²SCAN+rVV10 without spin, then relaxed each glass's atoms and volume at 0 K. Springs kept the hot anions from pairing. So fast a quench leaves more disorder than a real glass has, and the composition may really crystallise or unmix.", "cell": "Number 6 of 6. One cell's values scatter about the glass's.", "atoms_in_the_cell": {"Hf": 35, "Lu": 4, "N": 30, "O": 31}, "structure": {"method": "A learned potential's quench, last relaxed in r²SCAN+rVV10 by our DFT code.", "cubic_cell_side_angstrom": 10.826, "positions_angstrom": {"Hf": [[10.46, 0.19, 4.45], [9.9, 9.86, 9.39], [7.47, 10.5, 5.4], [6.77, 2.01, 10.22], [8.75, 8.3, 3.68], [2.17, 8.7, 6.88], [10.01, 5.49, 3.11], [1.72, 4.13, 7.82], [3.03, 10.44, 4.38], [5.19, 5.19, 1.74], [4.7, 1.28, 7.6], [9.41, 2.08, 8.51], [9.08, 0.06, 1.63], [7.7, 2.64, 5.8], [1.72, 0.93, 7.06], [4.46, 8.19, 1.62], [8.03, 6.98, 0.8], [4.85, 2.68, 4.2], [4.41, 6.74, 9.66], [4.79, 4.79, 7.05], [3.84, 3.38, 10.09], [0.71, 8.39, 1.83], [5.24, 8.01, 4.68], [2.45, 1.04, 1.87], [1.25, 1.49, 10.02], [6.98, 5.35, 4.57], [9.91, 4.94, 6.04], [7.81, 4.97, 8.61], [1.83, 3.21, 4.78], [9.77, 7.93, 6.67], [6.88, 9.86, 9.86], [5.98, 0.14, 2.41], [3.79, 9.74, 9.61], [6.7, 7.77, 7.62], [1.89, 4.63, 1.56]], "Lu": [[9.94, 4.44, 0.01], [2.25, 6.36, 4.65], [7.92, 2.96, 2.56], [1.22, 7.21, 9.56]], "N": [[8.3, 8.84, 8.36], [5.97, 5.83, 8.51], [2.29, 2.75, 0.63], [2.89, 4.59, 6.14], [9.22, 6.56, 4.83], [7.53, 9.99, 3.35], [2.67, 2.28, 8.6], [3.1, 8.02, 0.18], [7.28, 1.22, 1.21], [9.27, 9.39, 5.42], [4.16, 1.16, 2.83], [9.65, 7.26, 2.06], [5.51, 8.5, 9.11], [8.26, 0.6, 9.37], [5.34, 0.52, 9.46], [8.6, 3.99, 4.47], [6.27, 9.02, 6.05], [3.29, 8.42, 5.2], [5.95, 3.76, 5.78], [3.51, 1.58, 5.59], [3.02, 7.66, 8.4], [3.18, 10.46, 7.77], [6.08, 4.15, 3.19], [5.88, 6.84, 0.74], [0.55, 4.75, 4.57], [10.3, 9.67, 2.87], [0.16, 0.57, 8.44], [8.72, 3.6, 7.25], [1.3, 10.4, 5.59], [8.26, 3.35, 9.85]], "O": [[10.54, 0.54, 0.31], [0.19, 8.67, 10.77], [3.34, 4.95, 8.84], [4.18, 6.62, 2.99], [8.37, 5.0, 1.67], [5.47, 9.76, 0.79], [5.27, 3.09, 8.45], [10.82, 3.97, 1.9], [8.79, 6.14, 10.01], [5.56, 6.35, 5.87], [8.41, 6.35, 7.19], [0.25, 8.62, 8.12], [2.58, 0.12, 10.82], [1.38, 1.41, 3.62], [9.47, 1.44, 3.01], [6.49, 1.07, 6.67], [0.82, 7.41, 5.89], [1.29, 6.5, 2.64], [0.24, 5.48, 7.77], [6.87, 7.15, 3.49], [0.98, 5.5, 10.78], [3.59, 5.13, 0.48], [6.62, 1.58, 4.06], [0.77, 2.77, 6.52], [8.29, 9.14, 0.4], [5.54, 3.45, 0.38], [3.1, 3.91, 3.27], [4.77, 9.45, 3.32], [2.21, 9.8, 2.55], [0.13, 3.14, 9.41], [9.07, 1.1, 5.76]]}}, "density": {"method": "The volume that VASP's r²SCAN+rVV10 gave after the learned potential's quench.", "known_error": "It was 4% from the measured density (root mean square) in 45 oxide glasses and dense films.", "g_per_cm3": 10.3}, "thermal_conductivity": {"method": "Calculated by the harmonic theory of Allen and Feldman, in r²SCAN+rVV10 without spin, by our plane-wave PAW DFT code. That relaxed the cell's atoms again at its volume, to 0.003 eV/Å, and found its force constants by perturbation theory, at 500 eV and Γ. They were interpolated to 4×4×4 wavevectors, with the long-ranged forces of the Born charges. A mode's diffusivity sums its couplings to the others by the heat flux, and we gave that sum's delta function a Gaussian's standard deviation of 1.1 meV, which is four spacings of the lower half of the modes. The modes have Bose–Einstein statistics, and the structure is frozen at every temperature. Anharmonicity, the long free paths of sound waves, any electrons' heat and a film's interfaces are left out.", "known_error": "It usually reads low, and it failed its check on films. For about 55 bulk oxide glasses at room temperature, it gave a median 0.8 of the measured value, and 0.65 to 1.1 for eight in ten. About a quarter of those were measured as diffusivities, which we multiplied by our own heat capacities. For 19 oxide and nitride films the median was 0.8 too, but that range was 0.5 to 1.6, and it predicted the changes between one laboratory's films no better than assuming none. In–Zn and In–Ga–Zn oxides read 0.45 to 0.75, and no oxide of Hf or Zr could be checked. Other temperatures are nearly unchecked, and the cold values can be much lower still, as Si₃N₄'s was at 100 K.", "at_300_k_w_per_m_k": 0.861, "along_x_y_and_z_at_300_k_w_per_m_k": [0.851, 0.879, 0.852], "by_temperature_w_per_m_k": {"100 K": 0.439, "150 K": 0.592, "200 K": 0.71, "250 K": 0.798, "300 K": 0.861, "400 K": 0.94, "500 K": 0.984, "600 K": 1.01}}, "dielectric_response": {"method": "Perturbation theory in r²SCAN+rVV10 by our DFT code, on a shifted 2×2×2 mesh, with the ions' part from the harmonic modes at Γ. One soft mode can dominate that part in a cell.", "known_error": "These weren't themselves checked against measurements. In 356 oxide cells both constants were a median 2% above those of a method in VASP, whose static constant erred by about 25% against measured oxides. That one was 1.6 to 1.8 times too high for five of nine films with much La or Zr, and only 0.4 to 0.6 of the four highest measured constants, those of Nb₂O₅, SrTa₂O₆, LaLuO₃ and a bismuth borate.", "electronic_dielectric_constant": 6.11, "static_dielectric_constant": 27.8, "mean_born_charges_e": {"Hf": 4.92, "Lu": 3.91, "N": -3.39, "O": -2.78}}, "notes_on_the_results": {"remarks": ["1 of the 6 melts showed Bragg peaks at first, and ended amorphous only when cooled again, faster."]}, "run_times": ["r²SCAN+rVV10 relaxation, perturbation theory with a field and Allen–Feldman sums in our DFT code (100 atoms): 868 s on 16 vCPUs (AMD EPYC)."]}